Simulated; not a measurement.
{"subject": "Diffusion of one Ir adatom on Ir(100)", "series": ["Adatoms on Ir(100), in which the adatom changes", "Ir adatoms on metals' fcc (100) faces, in which the substrate's metal changes", "Metals' own adatoms on metals' fcc (100) faces, in which the metal changes"], "substrate": "The cell has Ir₈₀ and one adatom, in 10.84 × 10.84 Å at 90°, and is 23.2 Å high. It was cut from the fcc crystal (a = 3.834 Å in r²SCAN+rVV10), with close-packed rows along x, and its lowest 32 atoms are held. The clean slab was relaxed in each semilocal method, also from one random shake, which found nothing lower by over 0.02 eV. No other reconstruction was tried, whatever the real face does.", "method": {"r²SCAN+rVV10": "Plane-wave PAW in the DFT code, with a cutoff of 570 eV (the middle of a smooth one), 3 × 3 k-points centred on Γ, Gaussian smearing of 0.15 eV extrapolated to zero, and a dipole correction. Spin is collinear, with a free moment. Each site and saddle is converged to 0.03 eV/Å on DFT's own forces, and each saddle's DFT curvature along its path is negative or nearly zero, unless a doubt says otherwise. Forces had an SCF tolerance of 1e-6 eV an atom, which is looser than the default. Each energy had the default, and the program's search for lower electronic states.", "PBEsol": "Converged in the same way at its own lattice constant (-0.1%), with a cutoff of 420 eV. Its points began at r²SCAN+rVV10's, and it had no search of its own for other sites or paths.", "RPBE": "Converged in the same way at its own lattice constant (+1.4%), with a cutoff of 420 eV. Its points began at r²SCAN+rVV10's, and it had no search of its own for other sites or paths.", "search": "The learned potential PET-MAD-S v1.6.0 and then PET-OMAD-S v1.0.0, corrected to this case's 14 r²SCAN+rVV10 points, proposed the structures. From 5 unlike places it found 1 site and traced 1 path between sites, and 2 exchanges with one surface atom, of which DFT followed the lowest if it came within about 0.6 eV of the hops. Every energy here is DFT's, but which sites a saddle joins, and the stability of each point in other directions, rest on that corrected potential.", "left_out": "The energies have no zero-point or thermal part, and no spin–orbit coupling. The cell is neutral, and the surface has no defects but those named."}, "known_errors": ["Against 87 measured barriers on flat faces, mostly of metals, r²SCAN+rVV10's median error is 26% (0.08 eV), more often too high than too low, which misses our mark of 20%. Between cases that share an adatom or a substrate and differ by over 0.1 eV, it has the right order in 169 of 186 pairs, with a mean error of 47% of the mean difference. The measurements have errors too, and those of different laboratories sometimes differ severalfold. On the 67 that all three have, the median errors are 25% in r²SCAN+rVV10, 26% in PBEsol and 19% in RPBE.", "Against 26 measured adsorption energies of metal atoms, nearly all on metals, r²SCAN+rVV10's median error is 26% (0.53 eV; always guessing the measured median gives 15%), and it binds too strongly in 21. That misses our mark of 10%.", "A harder search from other starts, begun on another potential, was made for 24 random cases of this sort. It changed none of 31 barriers by over 0.03 eV, and 2 more had a value in only one of the searches. Rearranged structures are only met by chance, and it met one over 0.1 eV below the usual search's lowest in 1 of those cases. In one its lowest site was 1.6 eV (20%) higher.", "In 15 random cases on flat metals, two more layers with a finer k-mesh and more vacuum changed barriers by a mean of 0.01 eV (2% of their mean size) and at most 0.03 eV, and adsorption energies by a mean of 0.04 eV (1% or less of their mean size) and at most 0.14 eV. In 1 case the larger cell gave no barrier. In one more the two cells' lowest sites were unlike structures, 2.8 eV apart.", "In 11 random cases on flat metals, a wider cell changed barriers by a mean of 0.01 eV (3% of their mean size) and at most 0.07 eV, and adsorption energies by a mean of 0.04 eV (1% of their mean size) and at most 0.11 eV. In one more the two cells' lowest sites were unlike structures, 1.1 eV apart."], "meanings": "An adsorption energy is from the clean slab and the free atom, and is negative where the atom binds. A barrier for hopping is the highest saddle on the lowest route that was found from the adatom's lowest site to a copy of it, less that site's energy. A structure counts as rearranged, and not as a site, if an atom of the slab has left its place, or if the adatom lies over 2 Å below where it would touch the slab from above (by covalent radii). In an exchange the adatom takes a surface atom's place, and that atom becomes the adatom. Its barrier also counts from the lowest site.", "energies_eV": {"barrier for hopping, in the easiest direction": {"r²SCAN+rVV10": 1.238, "PBEsol": 1.228, "RPBE": 1.069}, "barrier for exchange with a surface atom": {"r²SCAN+rVV10": 0.594, "PBEsol": 0.709, "RPBE": 0.53}, "adsorption energy": {"r²SCAN+rVV10": -6.714, "PBEsol": -7.393, "RPBE": -5.837}}, "agreement_between_methods": ["The barrier for hopping spans 0.169 eV among these 3 methods, or 14% of their mean size.", "The adsorption energy spans 1.556 eV among these 3 methods, or 23% of their mean size.", "Of the easiest hop and exchange, exchange is lower in r²SCAN+rVV10, PBEsol and RPBE.", "They agree on the sign of each energy that more than one of them gives."], "rates_per_second": {"about": "At 25, 100, 250 and 400 °C, for crossing one copy of that saddle from the site that its barrier counts from, by transition-state theory with no tunnelling or recrossing. Every method takes r²SCAN+rVV10's prefactors, which treat the adatom alone, on a held slab, as a quantum harmonic oscillator. The prefactors haven't been checked against measurements, and an error of 0.1 eV in a barrier changes a rate 49-fold at 25 °C and 5.6-fold at 400 °C.", "hopping, in the easiest direction": {"prefactor": "2.1e12, 2.1e12, 2.1e12, 2.1e12 (from vibrations of 2.8, 2.8 and 4.7 THz at the site, and 3.8 and 4.8 THz across the saddle)", "r²SCAN+rVV10": "2.4e-9, 3.9e-5, 2.4e0, 1.1e3", "PBEsol": "3.6e-9, 5.3e-5, 3.0e0, 1.3e3", "RPBE": "1.7e-6, 7.5e-3, 1.0e2, 2.0e4", "fastest_over_slowest": "7.2e2, 1.9e2, 42, 18"}, "exchange with a surface atom": {"prefactor": "2.1e12, 2.1e12, 2.1e12, 2.1e12 (assumed to be that for hopping in the easiest direction, so these rates may be tenfold off or more)", "r²SCAN+rVV10": "1.9e2, 2.0e4, 3.9e6, 7.3e7", "PBEsol": "2.1e0, 5.5e2, 3.0e5, 1.0e7", "RPBE": "2.3e3, 1.4e5, 1.6e7, 2.2e8", "fastest_over_slowest": "1.1e3, 2.6e2, 53, 22"}}, "routes_in_r²SCAN+rVV10": {"barrier for hopping, in the easiest direction": "Routes of this height span the whole plane. On the corrected potential one of them has 1 move, of 2.7 Å, and advances by (0.0, 2.7) Å.", "barrier for exchange with a surface atom": "On the corrected potential the Ir atom that is pushed out ends 3.8 Å from where the adatom was."}, "sites_and_saddles_in_r²SCAN+rVV10": {"lowest site": {"place": "a fourfold hollow", "nearest_neighbours_A": "4 Ir at 2.52", "height_over_the_clean_slab's_outermost_atom_A": 1.66, "most_displaced_atom_of_the_slab": "Ir, by 0.08 Å", "adatom's_Bader_charge_e": -0.07, "adatom's_Hirshfeld_moment_muB": 0.82, "cell's_moment_muB": 1.52, "change_in_the_work_function_eV": -0.34, "atoms_around_the_adatom_A": "Ir 0.00 0.00 0.00; Ir 1.39 1.39 -1.59; Ir -1.39 1.38 -1.59; Ir 1.39 -1.39 -1.59; Ir -1.39 -1.39 -1.59; Ir 0.00 0.00 -3.46"}, "saddle of the hop": {"energy_over_the_lowest_site_eV": 1.238, "place": "a bridge", "nearest_neighbours_A": "2 Ir at 2.34", "height_over_the_clean_slab's_outermost_atom_A": 1.84, "most_displaced_atom_of_the_slab": "Ir, by 0.18 Å", "adatom's_Bader_charge_e": -0.08, "adatom's_Hirshfeld_moment_muB": 0.59, "cell's_moment_muB": 0.81, "change_in_the_work_function_eV": -0.37, "adatom's_rough_share_of_the_motion_along_the_path": 0.96, "atoms_around_the_adatom_A": "Ir 0.00 0.00 0.00; Ir -1.52 0.00 -1.77; Ir 1.52 0.00 -1.77; Ir -1.37 -2.73 -1.82; Ir -1.37 2.73 -1.82; Ir 1.37 2.73 -1.82; Ir 1.37 -2.73 -1.82; Ir 0.00 -1.35 -3.61; Ir 0.00 1.35 -3.61"}, "saddle of the exchange": {"energy_over_the_lowest_site_eV": 0.594, "nearest_neighbours_A": "1 Ir at 2.36, 2 Ir at 2.41", "height_over_the_clean_slab's_outermost_atom_A": 0.94, "most_displaced_atom_of_the_slab": "Ir, by 1.97 Å, with its neighbours 1 Ir at 2.36, 2 Ir at 2.44 Å", "adatom's_Bader_charge_e": 0.03, "adatom's_Hirshfeld_moment_muB": 0.0, "change_in_the_work_function_eV": -0.07, "adatom's_rough_share_of_the_motion_along_the_path": 0.85, "atoms_around_the_adatom_A": "Ir 0.00 0.00 0.00; Ir -1.63 -1.63 0.50; Ir 2.11 -0.71 -0.91; Ir -0.71 2.12 -0.91; Ir 0.65 0.65 -2.71; Ir 2.04 2.04 -0.92; Ir -2.04 0.67 -2.73; Ir 0.67 -2.04 -2.73; Ir -3.38 -0.68 -0.92; Ir -0.68 -3.38 -0.92; Ir -2.03 -2.03 -2.77; Ir -3.40 2.04 -0.95; Ir 2.04 -3.40 -0.95"}}, "clean_surface": {"work_function_eV": {"r²SCAN+rVV10": 5.73, "PBEsol": 5.68, "RPBE": 5.4}, "top_layer's_d_band_centre_from_the_Fermi_level_eV": {"r²SCAN+rVV10": {"Ir": -2.19}}}, "free_atom": {"moment_muB": {"r²SCAN+rVV10": 3.0, "PBEsol": 3.0, "RPBE": 3.0}}, "run_times": ["r²SCAN+rVV10 relaxation of a bulk metal in the DFT code (1 atoms): 12 s on 8 vCPUs (AMD EPYC).", "r²SCAN+rVV10 relaxation of a clean slab (80 atoms): 676 s on 16 vCPUs (AMD EPYC).", "search for sites and paths on the learned potential PET-MAD-S v1.6.0 (81 atoms): 243 s on 8 vCPUs (AMD EPYC).", "r²SCAN+rVV10 single points that steer the search in the DFT code, 3 runs (81 atoms): 284 to 430 s each on 16 vCPUs (AMD EPYC).", "search for sites and paths on the learned potential PET-OMAD-S v1.0.0, corrected to the DFT points so far, 5 runs (81 atoms): 85 to 187 s each on 8 vCPUs (AMD EPYC).", "r²SCAN+rVV10 points that settle a minimum, and its search for lower states, in the DFT code (81 atoms): 664 s on 16 vCPUs (AMD EPYC).", "r²SCAN+rVV10 points that settle a saddle, and its search for lower states, in the DFT code, 2 runs (81 atoms): 1,130 to 1,134 s each on 16 vCPUs (AMD EPYC).", "r²SCAN+rVV10 single point of a clean slab, with the search for lower states, in the DFT code (80 atoms): 773 s on 16 vCPUs (AMD EPYC).", "r²SCAN+rVV10 states of a free atom in the DFT code (1 atoms): 242 s on 8 vCPUs (AMD EPYC).", "r²SCAN+rVV10 single points for the adatom's vibrations in the DFT code, 2 runs (81 atoms): 721 to 994 s each on 16 vCPUs (AMD EPYC).", "PBEsol relaxation of a bulk metal in the DFT code (1 atoms): 8 s on 8 vCPUs (AMD EPYC).", "PBEsol relaxation of a clean slab, 2 runs (80 atoms): 42 to 250 s each on 16 vCPUs (AMD EPYC).", "PBEsol single point of a clean slab, with the search for lower states, in the DFT code (80 atoms): 277 s on 16 vCPUs (AMD EPYC).", "PBEsol states of a free atom in the DFT code (1 atoms): 30 s on 8 vCPUs (AMD EPYC).", "PBEsol points that settle a minimum, and its search for lower states, in the DFT code (81 atoms): 304 s on 16 vCPUs (AMD EPYC).", "PBEsol points that settle a saddle, and its search for lower states, in the DFT code, 2 runs (81 atoms): 401 to 514 s each on 16 vCPUs (AMD EPYC).", "RPBE relaxation of a bulk metal in the DFT code (1 atoms): 9 s on 8 vCPUs (AMD EPYC).", "RPBE relaxation of a clean slab, 2 runs (80 atoms): 30 to 284 s each on 16 vCPUs (AMD EPYC).", "RPBE single point of a clean slab, with the search for lower states, in the DFT code (80 atoms): 300 s on 16 vCPUs (AMD EPYC).", "RPBE states of a free atom in the DFT code (1 atoms): 49 s on 8 vCPUs (AMD EPYC).", "RPBE points that settle a minimum, and its search for lower states, in the DFT code (81 atoms): 410 s on 16 vCPUs (AMD EPYC).", "RPBE points that settle a saddle, and its search for lower states, in the DFT code, 2 runs (81 atoms): 502 to 534 s each on 16 vCPUs (AMD EPYC)."]}